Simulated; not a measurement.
{"formula": "C8H7BF4O2Si", "space_group": "P-1", "property": "effective masses", "method": {"name": "r²SCAN+rVV10 without spin–orbit coupling or phonons, as the bare bands' conductivity masses, averaged over each edge's carriers at 300 K", "program": "The DFT code and BoltzTraP2 26.3.1"}, "notes": ["A carrier's mass is the harmonic mean over directions.", "The distance to the next band is the least at one k-point, among the states within 0.1 eV of the edge.", "A density-of-states mass gives the effective density of states at 300 K, and can lie under the conductivity mass where a band isn't parabolic.", "Values are capped at 50 mₑ. A heavier mass is only rough, and the interpolation's noise can make it far too light.", "Coordinates of k are in the reciprocal axes of the conventional cell.", "The remaining notes are on the crystal's structure and ground state.", "In a crystal of molecules, the gap in r²SCAN+rVV10 was typically 35 to 45% narrower than by G₀W₀ in our tests."], "structure": {"cell": {"a": 6.896, "b": 8.09, "c": 9.131, "alpha": 84.35, "beta": 88.15, "gamma": 83.45}, "sites": [["H", "2i", -0.0176, 0.2218, 0.0972], ["H", "2i", 0.0356, 0.0263, 0.202], ["H", "2i", 0.1468, 0.0629, 0.0272], ["H", "2i", 0.3592, 0.9119, 0.7197], ["H", "2i", 0.4285, 0.9951, 0.8801], ["H", "2i", 0.4877, 0.9243, 0.2931], ["H", "2i", 0.4978, 0.6467, 0.0494], ["Si", "2i", 0.3051, 0.1958, 0.2134], ["B", "2i", 0.3706, 0.5064, 0.1997], ["C", "2i", 0.0976, 0.1211, 0.1267], ["C", "2i", 0.1697, 0.3399, 0.6407], ["C", "2i", 0.1853, 0.2399, 0.5247], ["C", "2i", 0.2151, 0.5033, 0.6164], ["C", "2i", 0.2477, 0.2995, 0.3869], ["C", "2i", 0.2737, 0.5658, 0.477], ["C", "2i", 0.2927, 0.4664, 0.3614], ["C", "2i", 0.4783, 0.9611, 0.7711], ["O", "2i", 0.3724, 0.3707, 0.1175], ["O", "2i", 0.4359, 0.6514, 0.1474], ["F", "2i", 0.1096, 0.2827, 0.774], ["F", "2i", 0.1373, 0.0835, 0.5511], ["F", "2i", 0.2018, 0.5992, 0.7279], ["F", "2i", 0.3126, 0.7253, 0.4601]], "relaxed_in": "r²SCAN+rVV10", "starting_structure": "a measured one from the Crystallography Open Database"}, "values": {"electron_mass_mₑ": 19, "electron_masses_by_direction_mₑ": {"at 10° from a": 9.6, "at 18° from [1−1−1]": 24, "at 19° from [01−1]": "over 50"}, "electron_density_of_states_mass_mₑ": 11, "effective_density_of_conduction_states_at_300_K_per_cm3": 8.5e+20, "conduction_bottom_at": "zone-boundary point k = (0.5, 0, 0)", "distance_to_the_next_conduction_band_eV": 0.28, "hole_mass_mₑ": 4.5, "hole_masses_by_direction_mₑ": {"at 2° from a": 1.6, "at 10° from b": 27, "at 6° from the normal to the ab plane": "over 50"}, "hole_density_of_states_mass_mₑ": 7.2, "effective_density_of_valence_states_at_300_K_per_cm3": 4.8e+20, "valence_top_at": "zone-boundary point k = (0.5, 0.5, 0)", "distance_to_the_next_valence_band_eV": 0.56}, "ground_state": {"method": "r²SCAN+rVV10", "program": "dft", "energy_above_hull_meV_per_atom": 436, "magnetic_order": "none"}, "notes_on_the_results": {"notes": ["Electrons, whose edge lies at the zone-boundary point k = (0.5, 0, 0): 9.58 mₑ at 10° from a, 24.2 at 18° from [1−1−1] and 120 at 19° from [01−1], with a harmonic mean of 19.5. Their density-of-states mass, with all bands and valleys, is 10.5 mₑ. At the edge's own wavevector, the next band lies 0.52 eV higher. Among the states within 0.1 eV of the edge, that vertical distance falls to about 0.28 eV.", "Holes, whose edge lies at the zone-boundary point k = (0.5, 0.5, 0): 1.58 mₑ at 2° from a, 27.1 at 10° from b and 230 at 6° from the normal to the ab plane, with a harmonic mean of 4.46. Their density-of-states mass, with all bands and valleys, is 7.18 mₑ. At the edge's own wavevector, the next band lies 0.74 eV lower. Among the states within 0.1 eV of the edge, that vertical distance falls to about 0.56 eV.", "The remaining notes are on the crystal's structure and ground state.", "Its volume ends 6% smaller than in the measured structure from which it began. The calculation leaves out thermal and zero-point expansion."], "on_the_method": {"known_error": "We have no test on crystals of molecules or on bands as narrow as its electrons' and holes', whose masses depend strongly on the functional, and whose real carriers often hop as small polarons."}}, "run_times": {"this_property": ["r²SCAN+rVV10 single point with band energies, 4 runs (46 atoms, 24 k-points): from 15 s (bands at 58 k-points) to 32 s (bands at 320 k-points) on 16 vCPUs (AMD EPYC), summing to 1.7 min.", "BoltzTraP2, band interpolation and Boltzmann transport (46 atoms, 4 bands, 311 irreducible k-points): 3 s on 4 vCPUs (Intel Xeon).", "Together these used 28 vCPU-minutes."]}}